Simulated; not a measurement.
{"subject": "A step of wet etching: the Si–Si bond of Si(OH)F–Si on an edge of a ten-atom cage cut from silicon and capped with H, as on a (100) face, attacked in water by F⁻ with NH₄⁺, with 3 further water molecules", "context": "The cluster is a free molecule that stands for one site of silicon, with no lattice to hold it. The etchant is met in ammonium fluoride. Clusters and etchants are crossed systematically, so this needn't be a workable etch, and one step's rate isn't a film's etch rate.", "cluster_smiles": "O[Si:1]1(F)[SiH]2[SiH2][SiH]3[SiH2][SiH]([SiH2]2)[SiH2][SiH:2]1[SiH2]3", "etchant_smiles": "[F-:3].[NH4+]", "numbered_atoms": "1 is the centre, 2 leaves it, and 3 or an atom like it attacks. Protons on N, O, S and halogens are free to move, so the names are of the starting forms.", "total_charge": 0, "method": {"search": "A learned potential (OrbMol-v2), with a correction for the solvent that we fitted to DFT, searched at random for the complexes, intermediates and saddles, with protons passing directly or by way of the other molecules. It kept only paths on which the named etchant breaks the named bond, though a water may bind the centre too, and which leave the cluster's other bonds whole. So an attack by another of the molecules, on another bond or on a capping group may be faster. Most of that search ran on a quicker network that we taught to copy the potential, which then refined the lowest. All structures are closed shells, so no path by way of radicals, or of the solid's own electrons and holes, was searched.", "structures_and_vibrations": "B3LYP-D4 in PySCF, in a C-PCM continuum of water with SMD's radii (but at least 2 Å for metals), then converged the lowest candidates, followed each saddle downhill to both its ends by relaxations in short steps, and gave the vibrations, by differences of its forces. Its basis is def2-SVP on H to F, and def2-TZVP on heavier atoms without the main groups' f functions, with diffuse functions on N, chalcogens and halogens. Every structure, vibration and energy here is from DFT or beyond. ", "energies": "Final energies are single points by PySCF, in the def2-TZVPD basis with density fitting, in SMD's continuum of water at 25 °C, with SMD18's radii for Br and I and at least 2 Å for each metal. Elements past Kr have def2's scalar-relativistic core potentials, and there is no other relativity, no spin–orbit coupling and no counterpoise correction. The second continuum is C-PCM, with 1.2 times the van der Waals radii (1.32 Å for H, and at least 2.4 Å for metals) and no surface tensions. The values in a vacuum are on the same structures. There most ions with two or more negative charges don't bind their last electrons, which only the basis holds in. CCSD(T) is a composite estimate of its basis limit in a vacuum, with ωB97M-V's solvation energy added: Hartree–Fock in quadruple zeta, MP2's correlation extrapolated from triple and quadruple zeta (both by PySCF), and Psi4's DLPNO-CCSD(T) less its local MP2 in triple zeta, with its normal cut-offs, but for a tight one on pairs and looser ones on triples. The bases are jun-cc-pV(n+d)Z for H, B to F and Al to Cl, cc-pwCVnZ for the d block, and aug-cc-pwCVnZ less its highest diffuse shell for the heavier p block, with core potentials from Cu on. The d block's outer cores and the heavier p block's d shells are correlated, and other cores are frozen. On 14 small reactions of ours, the local approximation was 0.014 eV (0.6% of their mean size) from canonical CCSD(T) on average, and at most 0.04 eV (3%), and bound every complex a little too weakly.", "charges_and_bond_orders": "Charges, Wiberg's bond orders (both in intrinsic atomic orbitals) and frontier levels are ωB97M-V's in SMD. Atoms are numbered by their lines in that point's own structure, and angles are in degrees.", "free_energies": "A free energy adds to each method's energy the zero-point and thermal terms of a rigid rotor and harmonic oscillator, with Grimme's free-rotor entropy for soft modes, at 1 mol/L. Each state is the lowest arrangement that was found for it, with no symmetry number or entropy of conformers, so values are for one bond. Changes of conformer and of hydrogen bonds, the moves of protons away from an intermediate's centre or within the reactants' and products' complexes, and a metal's uptake of water are all taken to be fast.", "barriers_and_rates": "The barrier is the largest rise in free energy along the path, from the separate reactants, their complex, or any intermediate that is reached before that rise's top. B3LYP-D4, with estimated thermal terms, judges which minima off the path are so reached. But where such a minimum seemed deep enough to raise the barrier, and its way in lay within about 30 kJ/mol of that top, ωB97M-V at 25 °C settles it for all methods. Every method's barrier is along the path that is lowest by ωB97M-V, which needn't be its own lowest. Rates are Eyring's, with no tunnelling or recrossing. The continuum is that of pure water at 25 °C at every temperature, which is a rough stand-in for a hot or concentrated bath, and its own entropy is counted in the energy. Bringing molecules together costs a gas's entropy here, so a barrier from the separate reactants probably grows too fast with temperature, by roughly 15 kJ/mol in 100 K, and these rates give no reliable activation energy."}, "known_errors": "These calculations missed their check against measurements, in every method. On 31 measured rates of molecules in water, ωB97M-V's barriers are 13 kJ/mol (17%) off on average, which is over a hundredfold in rate. It orders 49 of 53 clearly different pairs of molecules' rates rightly, but its differences are about as far off as the measured ones are large. Against 19 etch rates of Si, Ge and their compounds, each taken as one site's barrier, it's 27 kJ/mol (30%) off, and orders only 16 of 21 clear pairs rightly, so it doesn't predict selectivities. Its 22 activation energies are 30 kJ/mol (51%) too low on average. No molecule tested an oxidation, fluoride's attack on Si, or any bond of Si or Ge but Si–O, and nothing tested HfO₂, ZrO₂, a low-k film or any III–V compound but AlN. For Si–Si and Si–H bonds, ωB97M-V's barriers are 4 kJ/mol (5%) off on average against five etch rates of silicon, in baths with no oxidant. In our own tests, three new searches in place of the one, with an earlier and less thorough way of following them up, moved 102 barriers by 4 kJ/mol (6%) on average, 13 of them by over 10, and by at most 26. Converging and vibrating the structures again in a triple-zeta basis on every atom moved 21 smaller cases' barriers by 1.2 kJ/mol (1.4%) on average, and by at most 4. The forces leave out the grid's response. Adding it, on a finer grid, moved 34 structures' free energies by 0.3 kJ/mol on average (0.4% of a typical barrier), and by at most 3.", "separate_reactants": {"about": "The zero of every level is the cluster alone at 1 mol/L, and the etchant together with its waters at 1 mol/L, each in the continuum. That leaves out the coming together of F⁻ and NH₄⁺ from a dilute bath, whose free energy is −6 kJ/mol by ωB97M-V at 1 mol/L, from three waters round each. The etchant's waters are arranged as in a further search, for forms with fewer hydrogen bonds, whose softer vibrations lower the free energy. ", "cluster": {"centre": "Si2", "centre's_charge": 1.17, "centre's_neighbours": [{"atoms": "Si2–Si11", "group": "SiH(Si)(Si), which leaves", "length_ang": 2.345, "bond_order": 0.93, "charge": -0.03}, {"atoms": "Si2–O1", "group": "OH", "length_ang": 1.651, "bond_order": 0.8, "charge": -0.89, "hydrogen_bonds_accepted": 0, "angle_from_the_leaving_atom": 107}, {"atoms": "Si2–F3", "group": "F", "length_ang": 1.641, "bond_order": 0.6, "charge": -0.59, "hydrogen_bonds_accepted": 0, "angle_from_the_leaving_atom": 108}, {"atoms": "Si2–Si4", "group": "SiH(Si)(Si)", "length_ang": 2.351, "bond_order": 0.92, "charge": -0.05, "angle_from_the_leaving_atom": 113}], "highest_filled_eV": -9.118, "lowest_empty_eV": 0.292}, "etchant_with_its_waters": {"molecules": "F⁻ + NH₄⁺ + 3 H₂O", "highest_filled_eV": -11.274, "imaginary_modes_counted_as_real_per_cm": ["50i", "33i", "23i", "15i"]}}, "mechanism": "associative: the centre takes a new group, and the bond breaks afterwards", "lowest_path_found": [{"point": "the reactants' complex", "molecules": "Si₁₀H₁₅OF + F⁻ + NH₄⁺ + 3 H₂O", "free_energy_at_25_C_kJ_per_mol": {"ωB97M-V": 27.1, "PBE0-D3(BJ)": 18.1, "r²SCAN-D4": 20.7, "LC-ωPBE-D3(BJ)": 27.6, "ωB97M-V in C-PCM": 20.8}, "energy_without_thermal_terms_by_ωB97M-V_kJ_per_mol": -50.8, "centre": "Si2", "centre's_charge": 1.17, "centre's_neighbours": [{"atoms": "Si2–Si11", "group": "SiH(Si)(Si), which leaves", "length_ang": 2.356, "bond_order": 0.91, "charge": -0.06}, {"atoms": "Si2–O1", "group": "OH", "length_ang": 1.633, "bond_order": 0.83, "charge": -0.92, "hydrogen_bonds_accepted": 1, "angle_from_the_leaving_atom": 113}, {"atoms": "Si2–F3", "group": "F", "length_ang": 1.645, "bond_order": 0.59, "charge": -0.59, "hydrogen_bonds_accepted": 0, "angle_from_the_leaving_atom": 106}, {"atoms": "Si2–Si4", "group": "SiH(Si)(Si)", "length_ang": 2.349, "bond_order": 0.93, "charge": -0.03, "angle_from_the_leaving_atom": 112}]}, {"point": "saddle 1", "what": "Between the two ends of its descents, Si2–F13 forms.", "unstable_mode_per_cm": "79i", "that_mode_mostly_changes": ["Si2–F13"], "free_energy_at_25_C_kJ_per_mol": {"ωB97M-V": 24.7, "PBE0-D3(BJ)": 35.5, "r²SCAN-D4": 28.7, "LC-ωPBE-D3(BJ)": 32.1, "ωB97M-V in C-PCM": 31.3}, "energy_without_thermal_terms_by_ωB97M-V_kJ_per_mol": -57.5, "note": "By ωB97M-V, with the thermal terms, it lies under a neighbouring minimum, and so is no barrier from that side.", "centre": "Si2", "centre's_charge": 1.18, "centre's_neighbours": [{"atoms": "Si2–Si11", "group": "SiH(Si)(Si), which leaves", "length_ang": 2.351, "bond_order": 0.9, "charge": -0.03}, {"atoms": "Si2–O1", "group": "OH", "length_ang": 1.667, "bond_order": 0.75, "charge": -0.89, "hydrogen_bonds_accepted": 0, "angle_from_the_leaving_atom": 121}, {"atoms": "Si2–F3", "group": "F", "length_ang": 1.686, "bond_order": 0.52, "charge": -0.63, "hydrogen_bonds_accepted": 0, "angle_from_the_leaving_atom": 98}, {"atoms": "Si2–Si4", "group": "SiH(Si)(Si)", "length_ang": 2.351, "bond_order": 0.9, "charge": -0.02, "angle_from_the_leaving_atom": 113}, {"atoms": "Si2–F13", "group": "F", "length_ang": 2.239, "bond_order": 0.19, "charge": -0.65, "hydrogen_bonds_accepted": 3, "angle_from_the_leaving_atom": 86}]}, {"point": "intermediate 1", "what": "an adduct", "molecules": "Si₁₀H₁₅OF₂⁻ + NH₄⁺ + 3 H₂O", "free_energy_at_25_C_kJ_per_mol": {"ωB97M-V": 8.5, "PBE0-D3(BJ)": 16.6, "r²SCAN-D4": 14.0, "LC-ωPBE-D3(BJ)": 17.9, "ωB97M-V in C-PCM": 6.9}, "energy_without_thermal_terms_by_ωB97M-V_kJ_per_mol": -77.7, "centre": "Si2", "centre's_charge": 1.21, "centre's_neighbours": [{"atoms": "Si2–Si11", "group": "SiH(Si)(Si), which leaves", "length_ang": 2.366, "bond_order": 0.89, "charge": -0.04}, {"atoms": "Si2–O1", "group": "OH", "length_ang": 1.699, "bond_order": 0.7, "charge": -0.87, "hydrogen_bonds_accepted": 1, "angle_from_the_leaving_atom": 125}, {"atoms": "Si2–F3", "group": "F", "length_ang": 1.81, "bond_order": 0.41, "charge": -0.63, "hydrogen_bonds_accepted": 1, "angle_from_the_leaving_atom": 90}, {"atoms": "Si2–Si4", "group": "SiH(Si)(Si)", "length_ang": 2.357, "bond_order": 0.9, "charge": -0.02, "angle_from_the_leaving_atom": 113}, {"atoms": "Si2–F13", "group": "F", "length_ang": 1.77, "bond_order": 0.43, "charge": -0.63, "hydrogen_bonds_accepted": 1, "angle_from_the_leaving_atom": 91}]}, {"point": "saddle 2", "what": "Between the two ends of its descents, Si2–Si11 breaks.", "unstable_mode_per_cm": "49i", "that_mode_mostly_changes": ["Si2–Si11"], "free_energy_at_25_C_kJ_per_mol": {"ωB97M-V": 33.7, "PBE0-D3(BJ)": 41.9, "r²SCAN-D4": 40.2, "LC-ωPBE-D3(BJ)": 64.1, "ωB97M-V in C-PCM": 26.8}, "energy_without_thermal_terms_by_ωB97M-V_kJ_per_mol": -43.0, "centre": "Si2", "centre's_charge": 1.61, "centre's_neighbours": [{"atoms": "Si2–Si11", "group": "SiH(Si)(Si), which leaves", "length_ang": 3.494, "bond_order": 0.1, "charge": -0.42}, {"atoms": "Si2–O1", "group": "OH", "length_ang": 1.645, "bond_order": 0.74, "charge": -0.88, "hydrogen_bonds_accepted": 1, "angle_from_the_leaving_atom": 71}, {"atoms": "Si2–F3", "group": "F", "length_ang": 1.617, "bond_order": 0.62, "charge": -0.58, "hydrogen_bonds_accepted": 0, "angle_from_the_leaving_atom": 78}, {"atoms": "Si2–Si4", "group": "SiH(Si)(Si)", "length_ang": 2.327, "bond_order": 0.92, "charge": -0.07, "angle_from_the_leaving_atom": 83}, {"atoms": "Si2–F13", "group": "F", "length_ang": 1.632, "bond_order": 0.6, "charge": -0.59, "hydrogen_bonds_accepted": 0, "angle_from_the_leaving_atom": 170}], "other_imaginary_modes_counted_as_real_per_cm": ["7i"]}, {"point": "intermediate 2", "what": "an intermediate with the bond broken and a new group on the centre", "molecules": "Si₁₀H₁₅OF₂⁻ + NH₄⁺ + 3 H₂O", "free_energy_at_25_C_kJ_per_mol": {"ωB97M-V": 30.8, "PBE0-D3(BJ)": 32.0, "r²SCAN-D4": 27.7, "LC-ωPBE-D3(BJ)": 56.7, "ωB97M-V in C-PCM": 25.6}, "energy_without_thermal_terms_by_ωB97M-V_kJ_per_mol": -44.8, "centre": "Si2", "centre's_charge": 1.65, "centre's_neighbours": [{"atoms": "Si2–Si11", "group": "SiH(Si)(Si), which leaves", "length_ang": 4.146, "bond_order": 0, "charge": -0.37}, {"atoms": "Si2–O1", "group": "OH", "length_ang": 1.626, "bond_order": 0.77, "charge": -0.89, "hydrogen_bonds_accepted": 2, "angle_from_the_leaving_atom": 43}, {"atoms": "Si2–F3", "group": "F", "length_ang": 1.619, "bond_order": 0.63, "charge": -0.58, "hydrogen_bonds_accepted": 0, "angle_from_the_leaving_atom": 103}, {"atoms": "Si2–Si4", "group": "SiH(Si)(Si)", "length_ang": 2.327, "bond_order": 0.92, "charge": -0.07, "angle_from_the_leaving_atom": 81}, {"atoms": "Si2–F13", "group": "F", "length_ang": 1.617, "bond_order": 0.63, "charge": -0.58, "hydrogen_bonds_accepted": 0, "angle_from_the_leaving_atom": 144}]}, {"point": "saddle 3", "what": "Between the two ends of its descents, H18 moves from O1 to Si11.", "unstable_mode_per_cm": "665i", "that_mode_mostly_changes": ["O1–H18", "Si11–H18"], "free_energy_at_25_C_kJ_per_mol": {"ωB97M-V": 32.1, "PBE0-D3(BJ)": 30.5, "r²SCAN-D4": 20.9, "LC-ωPBE-D3(BJ)": 54.4, "ωB97M-V in C-PCM": 25.4}, "energy_without_thermal_terms_by_ωB97M-V_kJ_per_mol": -33.4, "centre": "Si2", "centre's_charge": 1.65, "centre's_neighbours": [{"atoms": "Si2–Si11", "group": "SiH(Si)(Si), which leaves", "length_ang": 4.111, "bond_order": 0, "charge": -0.26}, {"atoms": "Si2–O1", "group": "OH", "length_ang": 1.608, "bond_order": 0.83, "charge": -0.93, "hydrogen_bonds_accepted": 2, "angle_from_the_leaving_atom": 41}, {"atoms": "Si2–F3", "group": "F", "length_ang": 1.623, "bond_order": 0.62, "charge": -0.58, "hydrogen_bonds_accepted": 0, "angle_from_the_leaving_atom": 145}, {"atoms": "Si2–Si4", "group": "SiH(Si)(Si)", "length_ang": 2.331, "bond_order": 0.91, "charge": -0.08, "angle_from_the_leaving_atom": 83}, {"atoms": "Si2–F13", "group": "F", "length_ang": 1.624, "bond_order": 0.62, "charge": -0.59, "hydrogen_bonds_accepted": 0, "angle_from_the_leaving_atom": 103}], "other_changing_bonds": [{"atoms": "O1–H18", "length_ang": 1.189, "bond_order": 0.43}, {"atoms": "Si11–H18", "length_ang": 1.891, "bond_order": 0.47}], "other_imaginary_modes_counted_as_real_per_cm": ["25i"]}, {"point": "the products' complex", "molecules": "Si₁₀H₁₅OF₂⁻ + NH₄⁺ + 3 H₂O", "free_energy_at_25_C_kJ_per_mol": {"ωB97M-V": -63.6, "PBE0-D3(BJ)": -46.3, "r²SCAN-D4": -61.6, "LC-ωPBE-D3(BJ)": -45.1, "ωB97M-V in C-PCM": -66.2}, "energy_without_thermal_terms_by_ωB97M-V_kJ_per_mol": -132.7, "centre": "Si2", "centre's_charge": 1.62, "centre's_neighbours": [{"atoms": "Si2–Si11", "group": "SiH₂(Si)(Si), which leaves", "length_ang": 4.233, "bond_order": 0, "charge": 0.21}, {"atoms": "Si2–O1", "group": "O", "length_ang": 1.575, "bond_order": 1.0, "charge": -1.03, "hydrogen_bonds_accepted": 3}, {"atoms": "Si2–F3", "group": "F", "length_ang": 1.634, "bond_order": 0.58, "charge": -0.6, "hydrogen_bonds_accepted": 0}, {"atoms": "Si2–Si4", "group": "SiH(Si)(Si)", "length_ang": 2.343, "bond_order": 0.88, "charge": -0.09}, {"atoms": "Si2–F13", "group": "F", "length_ang": 1.636, "bond_order": 0.59, "charge": -0.6, "hydrogen_bonds_accepted": 0}]}], "barrier": {"at_25_C_kJ_per_mol": {"ωB97M-V": 33.7, "PBE0-D3(BJ)": 41.9, "r²SCAN-D4": 40.2, "LC-ωPBE-D3(BJ)": 64.1, "ωB97M-V in C-PCM": 31.3}, "range_over_the_methods_kJ_per_mol": 32.8, "that_range_as_percent_of_ωB97M-V's_barrier": 97, "by_ωB97M-V_it_runs": "from the separate reactants to saddle 2", "its_parts_by_ωB97M-V_kJ_per_mol": {"energy_in_a_vacuum": -98.1, "the_continuum": 55.1, "zero_point_energy": 12.6, "thermal_enthalpy": -4.9, "minus_T_times_entropy": 68.9}, "the_same_rise_by_the_structures'_B3LYP-D4_kJ_per_mol": 66.8}, "rates": [{"celsius": 25, "barrier_by_ωB97M-V_kJ_per_mol": 33.7, "log10_of_the_rate_per_second_with_1_mol_per_L_of_etchant_with_its_parts_together": {"ωB97M-V": 6.9, "PBE0-D3(BJ)": 5.4, "r²SCAN-D4": 5.7, "LC-ωPBE-D3(BJ)": 1.6, "ωB97M-V in C-PCM": 7.3}}, {"celsius": 80, "barrier_by_ωB97M-V_kJ_per_mol": 45.8, "log10_of_the_rate_per_second_with_1_mol_per_L_of_etchant_with_its_parts_together": {"ωB97M-V": 6.1, "PBE0-D3(BJ)": 4.9, "r²SCAN-D4": 5.1, "LC-ωPBE-D3(BJ)": 1.6, "ωB97M-V in C-PCM": 6.4}}], "net_reaction": {"about": "That bond's reaction with the neutral reagent, between separate molecules in the continuum with no explicit water, each at 1 mol/L but for water, which is pure. Against eight measured equilibria, ωB97M-V's net reactions are 28 kJ/mol (109%) too favourable for the four in which HF replaces a borate's OH, and 6 (47%) off on average for the rest. Against the NBS tables (Wagman et al., J. Phys. Chem. Ref. Data 11, Suppl. 2, 1982), ωB97M-V in SMD hydrates a lone HF 14 kJ/mol (43%) too weakly, and a water 4 kJ/mol (16%) too strongly, which by itself makes the side with HF too high.", "smiles": "F + O[Si]1(F)[SiH]2[SiH2][SiH]3[SiH2][SiH]([SiH2]2)[SiH2][SiH]1[SiH2]3 >> O[Si](F)(F)[SiH]1[SiH2][SiH]2[SiH2][SiH2][SiH2][SiH]([SiH2]2)[SiH2]1", "free_energy_at_25_C_kJ_per_mol": {"ωB97M-V": -111.5, "PBE0-D3(BJ)": -87.8, "r²SCAN-D4": -106.1, "LC-ωPBE-D3(BJ)": -94.8, "CCSD(T)": -103.3, "ωB97M-V in C-PCM": -110.9}, "energy_without_thermal_terms_by_ωB97M-V_kJ_per_mol": -142.2}, "starts_in_the_search": 9972, "doubts": ["Some of these results are doubtful; see the notes after them."], "series": ["A bond on an edge of a ten-atom cage cut from silicon and capped with H, as on a (100) face, in which what changes is the centre's groups", "Si(OH)F–Si on an edge of a ten-atom cage cut from silicon and capped with H, as on a (100) face with each etchant"], "structures_ang": {"the separate cluster": ["O 1.305 3.374 -0.833", "Si 0.378 2.084 -1.282", "F -0.307 2.451 -2.728", "Si 1.627 0.115 -1.586", "Si 2.592 -0.420 0.487", "Si 0.909 -0.690 2.102", "Si -0.546 -2.404 1.425", "Si -1.532 -1.852 -0.633", "Si 0.149 -1.584 -2.251", "Si -2.754 0.138 -0.391", "Si -1.330 1.868 0.309", "Si -0.308 1.303 2.346", "H 2.168 3.522 -1.252", "H 2.679 0.344 -2.618", "H 3.526 0.664 0.897", "H 3.372 -1.682 0.364", "H 1.534 -1.048 3.409", "H 0.208 -3.681 1.294", "H -1.606 -2.597 2.453", "H -2.453 -2.946 -1.059", "H -0.456 -1.234 -3.565", "H 0.896 -2.862 -2.410", "H -3.392 0.508 -1.685", "H -3.831 -0.058 0.618", "H -2.070 3.157 0.424", "H -1.351 1.124 3.393", "H 0.595 2.406 2.774"], "the reactants' complex": ["O -1.402 0.769 1.287", "Si -0.534 1.593 0.177", "F -0.718 3.200 0.480", "Si -1.412 1.181 -1.963", "Si -0.310 2.608 -3.468", "Si 2.003 2.209 -3.400", "Si 2.399 -0.024 -4.008", "Si 1.333 -1.460 -2.488", "Si -0.979 -1.057 -2.526", "Si 2.190 -1.060 -0.341", "Si 1.780 1.163 0.293", "Si 2.846 2.588 -1.240", "F -0.697 0.674 3.652", "N -1.306 -2.129 1.572", "O -3.516 -2.508 3.279", "O 0.696 -1.531 3.505", "O -2.732 -0.426 4.852", "H -1.105 0.762 2.275", "H -2.880 1.447 -1.964", "H -0.812 2.370 -4.849", "H -0.597 4.025 -3.112", "H 2.688 3.120 -4.363", "H 1.886 -0.269 -5.385", "H 3.864 -0.297 -4.009", "H 1.592 -2.879 -2.869", "H -1.514 -1.340 -3.886", "H -1.669 -1.961 -1.564", "H 3.660 -1.303 -0.346", "H 1.577 -2.001 0.634", "H 2.281 1.410 1.677", "H 4.314 2.336 -1.235", "H 2.623 4.008 -0.851", "H -2.146 -2.398 2.136", "H -0.474 -2.102 2.201", "H -1.159 -2.782 0.798", "H -1.443 -1.169 1.211", "H -3.276 -1.765 3.892", "H -3.497 -3.306 3.829", "H 0.248 -0.648 3.603", "H 1.572 -1.335 3.139", "H -3.407 0.258 4.972", "H -1.967 0.031 4.405"], "saddle 1": ["O -2.964 1.044 -1.249", "Si -2.025 0.704 0.085", "F -3.287 0.962 1.173", "Si -1.522 -1.505 0.718", "Si -1.829 -1.569 3.048", "Si -0.445 0.029 4.078", "Si 1.786 -0.526 3.596", "Si 2.132 -0.464 1.274", "Si 0.713 -2.066 0.306", "Si 1.711 1.737 0.567", "Si -0.528 2.288 0.968", "Si -0.844 2.210 3.296", "F -0.479 0.389 -1.504", "N 1.820 -0.105 -2.962", "O -0.290 2.720 -2.902", "O 0.752 -2.146 -4.568", "O -1.456 -1.590 -3.071", "H -2.491 1.001 -2.092", "H -2.439 -2.489 0.071", "H -1.466 -2.909 3.593", "H -3.253 -1.317 3.405", "H -0.651 -0.015 5.557", "H 2.094 -1.887 4.119", "H 2.705 0.434 4.271", "H 3.554 -0.817 0.983", "H 0.995 -2.233 -1.144", "H 1.022 -3.373 0.957", "H 2.087 1.930 -0.859", "H 2.592 2.634 1.370", "H -0.825 3.663 0.469", "H 0.105 3.128 3.991", "H -2.223 2.639 3.662", "H 2.615 -0.394 -2.381", "H 1.556 -0.884 -3.613", "H 2.083 0.728 -3.497", "H 0.998 0.112 -2.357", "H 0.437 3.207 -2.489", "H -0.353 1.889 -2.383", "H -0.107 -2.046 -4.085", "H 1.066 -3.037 -4.350", "H -2.222 -1.229 -3.541", "H -1.125 -0.849 -2.511"], "intermediate 1": ["O 2.233 0.722 1.693", "Si 1.260 0.009 0.497", "F 1.666 1.404 -0.583", "Si 2.125 -1.506 -1.088", "Si 1.794 -0.612 -3.231", "Si -0.487 -0.148 -3.557", "Si -1.650 -2.183 -3.411", "Si -1.358 -3.112 -1.274", "Si 0.933 -3.522 -0.951", "Si -2.224 -1.593 0.295", "Si -1.048 0.437 0.198", "Si -1.378 1.319 -1.951", "F 0.911 -1.277 1.662", "N 0.715 1.627 3.902", "O -0.559 3.755 2.540", "O 0.871 3.882 0.189", "O -0.560 -0.929 3.941", "H 2.695 1.512 1.374", "H 3.581 -1.778 -0.880", "H 2.208 -1.583 -4.287", "H 2.607 0.619 -3.433", "H -0.688 0.426 -4.922", "H -3.102 -1.961 -3.669", "H -1.152 -3.128 -4.450", "H -2.113 -4.399 -1.193", "H 1.380 -4.483 -2.001", "H 1.149 -4.184 0.367", "H -3.667 -1.384 -0.024", "H -2.165 -2.184 1.661", "H -1.622 1.367 1.216", "H -0.762 2.668 -2.091", "H -2.833 1.475 -2.247", "H 1.161 1.918 4.777", "H 0.184 2.426 3.483", "H 0.090 0.813 4.071", "H 1.430 1.321 3.209", "H -1.452 3.464 2.301", "H -0.069 3.784 1.680", "H 1.173 3.001 -0.123", "H 0.300 4.208 -0.524", "H -0.079 -1.150 3.115", "H -1.497 -1.040 3.716"], "saddle 2": ["O -1.047 1.458 -1.953", "Si 0.195 0.397 -2.146", "F 1.457 1.111 -2.861", "Si 0.762 -1.088 -0.448", "Si -0.325 -0.606 1.582", "Si 0.912 0.593 3.181", "Si 3.162 -0.064 3.159", "Si 4.048 0.359 1.027", "Si 3.102 -1.277 -0.353", "Si 3.468 2.502 0.258", "Si 1.133 2.803 0.207", "Si 0.778 2.842 2.531", "F -0.376 -0.507 -3.378", "N -2.860 -2.151 -2.925", "O -3.618 0.402 -1.939", "O -2.862 -3.287 -0.361", "O -4.173 -1.000 0.385", "H -0.830 2.077 -1.216", "H 0.226 -2.397 -0.936", "H -0.731 -1.934 2.132", "H -1.580 0.133 1.271", "H 0.316 0.295 4.519", "H 3.901 0.715 4.194", "H 3.319 -1.507 3.505", "H 5.526 0.136 1.054", "H 3.629 -1.211 -1.746", "H 3.412 -2.637 0.173", "H 4.071 2.603 -1.110", "H 4.266 3.463 1.089", "H 1.143 4.297 -0.084", "H 1.687 3.641 3.416", "H -0.604 3.301 2.883", "H -2.788 -2.681 -2.022", "H -3.486 -2.639 -3.573", "H -3.230 -1.199 -2.710", "H -1.932 -2.057 -3.351", "H -4.269 1.003 -2.331", "H -2.762 0.888 -1.940", "H -1.985 -3.331 0.048", "H -3.292 -2.483 0.028", "H -3.990 -0.425 -0.394", "H -3.772 -0.536 1.136"], "intermediate 2": ["O 0.390 -2.124 0.283", "Si 1.754 -2.038 1.164", "F 1.476 -2.689 2.620", "Si 2.757 0.055 1.338", "Si 2.675 1.094 -0.777", "Si 0.988 2.704 -1.054", "Si 1.042 4.104 0.828", "Si 0.297 2.882 2.686", "Si 1.913 1.256 3.183", "Si -1.785 1.892 2.241", "Si -1.598 0.313 0.510", "Si -1.154 1.765 -1.284", "F 2.762 -3.103 0.482", "N 0.318 -1.974 -2.637", "O -1.404 -4.189 -0.289", "O -3.463 -2.512 -1.028", "O -2.347 -1.643 -3.360", "H -0.290 -1.334 0.412", "H 4.183 -0.273 1.634", "H 3.999 1.752 -0.966", "H 2.571 0.020 -1.806", "H 1.377 3.497 -2.261", "H 0.148 5.276 0.608", "H 2.417 4.633 1.060", "H 0.237 3.784 3.877", "H 1.397 0.270 4.174", "H 3.099 1.917 3.799", "H -2.745 3.022 2.027", "H -2.218 1.257 3.526", "H -3.077 0.054 0.263", "H -2.074 2.928 -1.498", "H -1.147 1.039 -2.593", "H -0.686 -1.840 -2.932", "H 0.695 -2.827 -3.063", "H 0.375 -2.052 -1.605", "H 0.879 -1.172 -2.943", "H -1.584 -4.714 0.506", "H -0.717 -3.543 -0.017", "H -2.761 -3.135 -0.716", "H -3.381 -1.737 -0.445", "H -2.504 -0.688 -3.418", "H -2.814 -1.931 -2.533"], "saddle 3": ["O -1.980 0.727 0.037", "Si -1.749 2.283 -0.300", "F -2.932 2.745 -1.310", "Si 0.318 2.873 -1.202", "Si 1.817 3.515 0.494", "Si 3.177 1.787 1.306", "Si 4.236 0.846 -0.564", "Si 2.641 -0.328 -1.821", "Si 1.062 1.189 -2.675", "Si 1.676 -1.961 -0.438", "Si 0.349 -0.920 1.197", "Si 1.981 0.161 2.507", "F -2.060 3.178 1.019", "N -2.941 -3.005 1.639", "O -2.621 -1.009 -2.031", "O -2.069 -3.460 -0.978", "O -3.995 -0.403 1.518", "H -1.069 0.113 0.491", "H 0.027 4.089 -2.019", "H 1.035 4.155 1.589", "H 2.693 4.568 -0.096", "H 4.206 2.433 2.178", "H 5.308 -0.095 -0.129", "H 4.885 1.912 -1.380", "H 3.309 -0.945 -3.008", "H 1.679 1.896 -3.833", "H -0.133 0.464 -3.194", "H 2.802 -2.813 0.057", "H 0.862 -2.859 -1.317", "H -0.031 -2.078 2.095", "H 1.367 0.866 3.674", "H 3.015 -0.747 3.095", "H -3.660 -3.686 1.905", "H -2.588 -3.219 0.671", "H -2.399 -0.372 -1.313", "H -3.346 -2.037 1.653", "H -2.030 -0.770 -2.761", "H -1.108 -3.583 -1.029", "H -2.232 -2.579 -1.405", "H -2.163 -3.061 2.305", "H -3.304 0.077 1.002", "H -4.033 0.053 2.372"], "the products' complex": ["O 0.613 -2.448 0.417", "Si 1.099 -1.498 1.575", "F -0.150 -0.984 2.495", "Si 2.413 0.383 1.103", "Si 2.363 1.195 -1.106", "Si 0.727 2.802 -1.633", "Si 0.508 4.373 0.096", "Si -0.047 3.255 2.084", "Si 1.851 2.016 2.694", "Si -2.034 2.030 1.800", "Si -2.094 0.695 -0.132", "Si -1.398 1.886 -2.024", "F 1.954 -2.334 2.692", "N 0.092 -2.136 -2.217", "O -1.910 -3.391 0.545", "O -2.661 -2.804 -2.011", "O 1.694 -4.849 -0.160", "H -1.162 -0.447 0.009", "H 3.823 -0.042 1.351", "H 3.686 1.844 -1.333", "H 2.267 0.050 -2.056", "H 1.187 3.490 -2.876", "H -0.549 5.358 -0.268", "H 1.783 5.119 0.288", "H -0.297 4.262 3.158", "H 1.657 1.358 4.016", "H 2.975 2.986 2.834", "H -3.131 3.034 1.680", "H -2.314 1.208 3.009", "H -3.467 0.147 -0.318", "H -2.346 2.994 -2.325", "H -1.362 0.977 -3.205", "H -0.934 -2.318 -2.289", "H 0.608 -2.845 -2.747", "H 0.366 -2.182 -1.192", "H 0.308 -1.213 -2.604", "H -1.851 -4.339 0.731", "H -0.967 -3.067 0.535", "H -2.499 -3.034 -1.060", "H -3.283 -2.061 -1.991", "H 1.300 -3.972 0.090", "H 1.181 -5.499 0.341"]}, "notes_on_the_results": {"doubts": ["The structures' own method gives a barrier 33 kJ/mol higher, so ωB97M-V's own saddle may lie elsewhere."]}, "run_times": ["search by a learned potential (OrbMol-v2) plus a model of solvation (42 atoms): 1,058 s on 32 vCPUs (AMD EPYC).", "convergence of saddles, with the descents to their ends, by B3LYP-D4 in C-PCM water, in PySCF, 3 runs (42 atoms): 2,401 to 3,230 s each on 32 vCPUs (AMD EPYC).", "relaxation of the lowest candidates by B3LYP-D4 in C-PCM water, in PySCF, 4 runs (42 atoms): 1,589 to 2,607 s each on 32 vCPUs (AMD EPYC, Intel Xeon).", "vibrations by B3LYP-D4 in C-PCM water, in PySCF, 23 runs (27 to 42 atoms): 934 to 2,143 s each on 32 vCPUs (AMD EPYC, Intel Xeon).", "search by a learned potential (OrbMol-v2) plus a model of solvation, 3 runs (15 to 29 atoms): 46 to 397 s each on 16 vCPUs (AMD EPYC, Intel Xeon).", "relaxation of the lowest candidates by B3LYP-D4 in C-PCM water, in PySCF, 2 runs (27 to 29 atoms): 264 to 748 s each on 16 vCPUs (AMD EPYC).", "relaxation of the lowest candidates by B3LYP-D4 in C-PCM water, in PySCF, 2 runs (2 to 15 atoms): 12 to 152 s each on 4 vCPUs (AMD EPYC).", "vibrations by B3LYP-D4 in C-PCM water, in PySCF, 2 runs (2 to 15 atoms): 7 to 250 s each on 4 vCPUs (AMD EPYC).", "search by a learned potential (OrbMol-v2) plus a model of solvation (2 atoms): 11 s on 4 vCPUs (AMD EPYC).", "def2-TZVPD single points in PySCF, in four functionals in SMD water, and in ωB97M-V also in C-PCM and a vacuum, 7 runs (42 atoms): 1,024 to 1,346 s each on 16 vCPUs (AMD EPYC).", "def2-TZVPD single points in PySCF, in four functionals in SMD water, and in ωB97M-V also in C-PCM and a vacuum, 2 runs (27 to 29 atoms): 542 to 900 s each on 8 vCPUs (AMD EPYC).", "def2-TZVPD single points in PySCF, in four functionals in SMD water, and in ωB97M-V also in C-PCM and a vacuum, 2 runs (2 to 15 atoms): 11 to 102 s each on 4 vCPUs (AMD EPYC)."]}